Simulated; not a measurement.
{"formula": "WMo3Te2Se6", "space_group": "P-6m2", "property": "band gap under pressure", "method": {"name": "r²SCAN+rVV10, from cells of slightly less and more volume with the shape and atoms relaxed, at 0 K", "program": "dft", "known_error": "In our tests of r²SCAN on nine mostly stiff crystals without moments, the gap's dE/d ln V was on average 1.0 eV from the measured one and its dE/dP 7 meV per GPa, though a soft crystal's error per GPa can be many times that."}, "notes": ["Its molecules, chains or layers are only weakly bound to one another, so the modulus, and any slope per GPa, is rough.", "The slopes leave out spin–orbit coupling, which can change them.", "The remaining notes are on the crystal's structure and ground state.", "Without spin–orbit coupling, a narrow gap in r²SCAN+rVV10 of a compound of Sb, Te, Hg or Tl can be too wide as well as too narrow."], "caution": "Some of these results are doubtful; see the notes after them.", "values": {"gap_slope_with_pressure_meV_per_GPa": 20.0, "gap_slope_with_log_volume_eV": -0.76, "least_direct_gap_slope_with_log_volume_eV": -2.02, "hydrostatic_bulk_modulus_GPa": 37.9}, "structure": {"cell": {"a": 3.358, "c": 26.789}, "sites": [["W", "1a", 0, 0, 0], ["Mo", "1b", 0, 0, 0.5], ["Mo", "2h", "1/3", "2/3", 0.2431], ["Te", "2h", "1/3", "2/3", 0.4303], ["Se", "2g", 0, 0, 0.1819], ["Se", "2g", 0, 0, 0.3043], ["Se", "2h", "1/3", "2/3", 0.0614]], "relaxed_in": "r²SCAN+rVV10", "starting_structure": "a calculated one from the Alexandria database"}, "ground_state": {"method": "r²SCAN+rVV10", "program": "dft", "energy_above_hull_meV_per_atom": 24, "band_gap_eV": 0.64, "band_gap_with_spin_orbit_eV": 0.63, "magnetic_order": "none"}, "notes_on_the_results": {"notes": ["With 2% less and more volume (steps of 0.02 in ln V), and the shape and atoms relaxed, the pressure changes by +0.85 and −0.67 GPa, which is a bulk modulus of 37.9 GPa. Each 1% of volume changes a by 0.14% and c by 0.73%.", "The r²SCAN+rVV10 gap changes by +16 meV when squeezed and by −14 meV when stretched, so dE/d ln V is −0.76 eV and dE/dP is 20.0 meV per GPa.", "The least direct gap changes by +40 meV when squeezed and by −40 meV when stretched, so its dE/d ln V is −2.02 eV and its dE/dP is 53.2 meV per GPa.", "A slope of under 1 eV in the volume is within the method's error, so even its sign is unsure.", "The remaining notes are on the crystal's structure and ground state.", "The crystal's relaxation began in space group P3m1 with 12 atoms in the primitive cell, and ended within 0.03 Å of the higher symmetry of space group P-6m2.", "Learned potentials relaxed some other structures of this formula and put them higher, and DFT didn't calculate them, so one may still be lower."]}, "run_times": {"this_property": ["r²SCAN+rVV10 relaxation in a fixed cell, 7 runs (12 atoms, 242 k-points): from 8 s (1 step) to 31 s (5 steps) on 16 vCPUs (AMD EPYC), summing to 2.0 min.", "r²SCAN+rVV10 single point with band energies, 3 runs (12 atoms, 162 k-points, bands at 33 k-points): 10 to 12 s each on 16 vCPUs (AMD EPYC), summing to 34 s.", "Together these used 41 vCPU-minutes."]}}